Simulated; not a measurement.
{"step": "CH3OH* → CH3* + OH*", "covered_by": "CH2CHCH2*, 3 in the cell, or 2.9 a nm²", "face": "Ir(111)", "about": "Part of a network of reactions for the thermal atomic layer deposition of Ir on itself. The slab was cut from the crystal at rev-vdW-DF2's lattice (a = 3.859 Å), and is 11.1 Å thick, with its lowest 67% of atoms held. In rev-vdW-DF2's tests of this slab with Cl, CO and an adatom, a finer k-mesh than the energies' moved an energy of adsorption by up to 0.02 eV (1.0%), a wider cell (where the site was the same) by 0.05 eV (2.3%), and more held layers by 0.06 eV (2.9%), where the percentages are of those energies' mean size.", "method": "Plane-wave PAW DFT in our DFT code. rev-vdW-DF2 made the structures and vibrations, from starts that learned potentials proposed, and r²SCAN+rVV10, optB88-vdW and RPBE are single points on those structures. optB88-vdW is close kin to rev-vdW-DF2, so their agreement shows little. RPBE has no dispersion, so it binds large fragments too weakly, to the slab and to each other. A star marks what is adsorbed. Energies are electronic, with no zero-point energy unless they say so. PET-MAD ran with D3 dispersion. The slab is Ir96, with its lowest 64 atoms held, in a cell of 1.03 nm² by 27.5 Å, with a dipole correction. Its k-mesh is 2×2 shifted for structures and 3×3 shifted for energies, which are extrapolated from a Gaussian smearing of 0.2 eV. Each energy had a search for lower electronic states. rev-vdW-DF2's also tested for a magnet, and the other methods have spin only where it found one. In a bond or a structure the slab's atoms are marked (s) and the layer's (l), and z is from the slab's highest atom under the layer alone. Atoms count as bonded within 1.22 times the sum of their covalent radii plus 0.1 Å, and hollows of different stacking aren't told apart. Wavenumbers are with the slab held still, so by the reduced mass the stretch of a bond to one of its atoms is too low, by up to about half where that atom is much the lighter. The layer is held still too, so the stretch of a heavy atom's bond to one of its light atoms can be several times too low. The layer's copies are spectators, and whatever the equation names is added to them. Every structure has that same count, which stay whole on the slab but are arranged anew, and its energy is taken against the layer alone, as its own search arranged it, which needn't be the lowest way. What is added can squeeze the spectators into the rest of a small cell, which can cost more than on a wide face at this coverage. Only a metal atom that is added, bare or in a complex, may bond to spectators, and not if one of its ligands is their like. Any other bond to one counts as another species, and so as another step. Whether such a layer would form, or last at a process's temperature, isn't tested here. Each reactant and product is at its lowest found, in a cell of its own with the whole layer.", "the_layer_alone_in_rev-vdW-DF2": {"copies_by_their_bonds": {"C to 1 Ir (×3)": 3}}, "search": "The learned potential PET-MAD began 36 scans and 80 guesses with the bonds half made, tried tops in 144 further arrangements of the spectators, and refined the lowest. DFT tried 3 of its lowest paths, and a lower one may exist. Moves between sites, of the spectators too, are taken to be faster than the step.", "known_errors": ["Against 15 barriers of small molecules on Ru, Rh, Ir and NiAl, derived from measurements (three are those of functionals that match molecular beams, one of them RPBE), the mean absolute error was 0.41 eV (46% of the mean size) in rev-vdW-DF2, 0.50 (55%) in r²SCAN+rVV10, 0.35 (39%) in optB88-vdW and 0.16 (18%) in RPBE. On average rev-vdW-DF2 put the 7 from the gas 0.56 eV (77%) too low, the 5 splittings on the surface 0.29 eV (31%) too low and the 3 recombinations 0.28 eV (22%) too high. In rev-vdW-DF2, 29 differences between them of over 0.2 eV (0.87 on average) were 58% off, and 86% had the right sign. So rev-vdW-DF2 missed our pass mark (0.2 eV and 25%, with differences under 50% off and 85% right in sign). RPBE met it. Trends between faces are barely tested. No measured case had a halogen, a precursor or a large ligand, or was on Mo or a silicide.", "That check is of clean faces. Among spectators only two values were checked, water's binding among O on Ru and CO's barrier to burning among O on Rh (with 0.44 of a layer, against the measured 0.5), and the mean absolute error was 0.18 eV (20% of the mean size) in rev-vdW-DF2, 0.33 (37%) in r²SCAN+rVV10, 0.18 (21%) in optB88-vdW and 0.27 (30%) in RPBE. These are too few for a pass.", "A lower arrangement may exist. A fragment that is no step's reactant has seldom had such a start.", "Of 161 random states and tops on covered faces, a search twice as long from another seed found one lower by over 0.1 eV for 29 (18%), by 1.12 eV at most, and only a higher one for 25. It found one for 1 of the 2 that had none.", "In 14 random cases with no spin in the narrower cells, VASP's r²SCAN+rVV10 gave the saddles' heights over their two ends within 0.008 eV of this program's on average (1.0% of their mean size), and 0.04 eV at worst."], "outcome": "The top is a saddle that was converged on DFT's forces, with a negative curvature along its mode. DFT relaxations from its two sides gave the structures before and after it. Those could stop at 0.05 eV/Å, so either may be a shelf and no true minimum.", "top_above_the_reactants_eV": {"covered": {"rev-vdW-DF2": 1.98, "r²SCAN+rVV10": 1.95, "optB88-vdW": 1.99, "RPBE": 2.48, "range": "0.53 eV, 25% of their mean size (0.04 eV without RPBE)"}, "clean": {"rev-vdW-DF2": 2.15, "r²SCAN+rVV10": 2.31, "optB88-vdW": 2.13, "RPBE": 2.28}}, "top_above_the_free_molecule_eV": {"covered": {"rev-vdW-DF2": 1.47, "r²SCAN+rVV10": 1.34, "optB88-vdW": 1.42, "RPBE": 2.6, "range": "1.26 eV, 74% of their mean size (0.13 eV without RPBE)", "signs": "agree"}, "clean": {"rev-vdW-DF2": 1.44, "r²SCAN+rVV10": 1.41, "optB88-vdW": 1.41, "RPBE": 2.24}}, "top_above_the_products_eV": {"covered": {"rev-vdW-DF2": 2.16, "r²SCAN+rVV10": 2.31, "optB88-vdW": 2.1, "RPBE": 1.99, "range": "0.32 eV, 15% of their mean size (0.21 eV without RPBE)"}, "clean": {"rev-vdW-DF2": 2.18, "r²SCAN+rVV10": 2.41, "optB88-vdW": 2.16, "RPBE": 2.17}}, "reaction_energy_eV": {"covered": {"rev-vdW-DF2": -0.17, "r²SCAN+rVV10": -0.37, "optB88-vdW": -0.11, "RPBE": 0.49, "range": "0.86 eV, 302% of their mean size (0.26 eV without RPBE)", "signs": "differ, but only by RPBE's"}, "clean": {"rev-vdW-DF2": -0.03, "r²SCAN+rVV10": -0.1, "optB88-vdW": -0.03, "RPBE": 0.11}}, "rise_of_the_top_from_the_clean_face_eV": {"rev-vdW-DF2": 0.03, "r²SCAN+rVV10": -0.07, "optB88-vdW": 0.02, "RPBE": 0.36, "range": "0.43 eV, 358% of their mean size (0.10 eV without RPBE)", "signs": "differ, but only by RPBE's"}, "rates": {"about": "By transition-state theory, at kT/h over the highest in free energy of the top and the two sides, with no tunnelling, diffusion or count of equivalent paths. Where two fragments meet, a constant is per site, and is to be multiplied by both coverages. The adsorbate's atoms vibrate harmonically on a rigid slab, with imaginary modes and those under 50 cm⁻¹ raised to that, which understates the entropy of what is loosely bound. They leave out the layer's own vibrations and the entropy of its arrangements.", "°C": [200, 300, 400], "forward": {"rev-vdW-DF2_zero_point_change_to_the_top_eV": -0.14, "rev-vdW-DF2_prefactor_over_the_top_at_300_°C_per_s": "1.2e+12", "log10_rate_constant_per_s": {"rev-vdW-DF2": [-7.7, -4.2, -1.7], "r²SCAN+rVV10": [-7.3, -3.9, -1.4], "optB88-vdW": [-7.8, -4.3, -1.8], "RPBE": [-13.0, -8.6, -5.4], "range": [5.7, 4.7, 4.0], "range_without_RPBE": [0.5, 0.4, 0.4]}}, "backward": {"rev-vdW-DF2_zero_point_change_to_the_top_eV": -0.08, "rev-vdW-DF2_prefactor_over_the_top_at_300_°C_per_s": "4.3e+13", "log10_rate_constant_per_s": {"rev-vdW-DF2": [-8.6, -4.6, -1.8], "r²SCAN+rVV10": [-10.2, -6.0, -3.0], "optB88-vdW": [-8.0, -4.1, -1.4], "RPBE": [-6.8, -3.2, -0.6], "range": [3.4, 2.8, 2.4], "range_without_RPBE": [2.2, 1.9, 1.6]}}, "from_the_gas": {"about": "Of an ideal gas that is trapped at every collision, and then either leaves or takes this step, on 15 sites a nm². It assumes a free way to where the path begins, which may be a ready hole in the layer, so the real chance may be orders of magnitude lower.", "collisions_per_site_and_s_at_10_Pa": [14000.0, 13000.0, 12000.0], "log10_chance_per_collision_if_the_way_in_is_free": {"rev-vdW-DF2": [-18.3, -15.6, -13.6], "r²SCAN+rVV10": [-16.9, -14.4, -12.6], "optB88-vdW": [-17.8, -15.1, -13.2], "RPBE": [-30.3, -25.5, -22.0], "range": [13.4, 11.1, 9.4], "range_without_RPBE": [1.4, 1.2, 1.0]}}}, "in_rev-vdW-DF2": {"apart": {"CH3OH*": "no bond to the slab", "CH3*": "C to 1 Ir", "OH*": "O to 1 Ir"}, "along_the_path": {"before": {"eV_against_the_top_on_the_structures_mesh": -1.87, "parting_C1–O5_Å": 1.43, "bonded": "no bond to the slab"}, "top": {"eV_against_the_top_on_the_structures_mesh": 0.0, "parting_C1–O5_Å": 2.29, "bonded": "O to 1 Ir"}, "after": {"eV_against_the_top_on_the_structures_mesh": -1.94, "parting_C1–O5_Å": 3.0, "bonded": "C to 1 Ir; O to 1 Ir"}}, "at_the_top": {"bonds_to_the_slab_Å": {"O5–Ir(s)": [2.04]}, "own_bonds_Å": {"C1–H2": 1.09, "C1–H3": 1.09, "C1–H4": 1.09, "O5–H6": 0.98}, "bader_charge_e": -0.31, "bader_charges_e": {"C1": -0.06, "H2": 0.06, "H3": 0.06, "H4": 0.04, "O5": -0.92, "H6": 0.52}, "work_function_eV": {"the_layer_alone": 4.14, "with_it": 4.2}, "moment_of_the_cell_μB": 0.23, "wavenumbers_cm-1": "377i 106 131 156 184 193 388 424 454 549 824 851 1340 1362 3005 3160 3189 3577", "to_the_nearest_spectators_Å": ["H4–H(l) 1.96", "H2–H(l) 2.21", "C1–H(l) 2.42"], "structure_Å": "C1 0.00 0.00 2.64; H2 0.11 1.03 2.30; H3 -0.62 -0.19 3.51; H4 0.85 -0.65 2.46; O5 -1.75 -1.26 1.87; H6 -1.33 -2.11 2.11; Ir(s) -1.90 -1.33 -0.17; H(l) 2.76 -1.09 2.43; H(l) 1.14 2.98 2.46; H(l) -2.20 0.99 2.45"}}, "notes": ["CH3OH* is bound differently on the clean face (O to 1 Ir), so the two faces' values are of unlike states.", "In RPBE the reactant lies above the free molecule at this structure, so barriers and rates from that state mean little there."], "doubts": ["Some of these results are doubtful; see the notes after them."], "notes_on_the_results": {"doubts": ["The top had the program's warning on its electronic state: unconfirmed state."]}, "run_times": ["a search for a fragment's layers with the learned potential PET-MAD (152 atoms): 3,305 s on 16 vCPUs (AMD EPYC).", "anneals by molecular dynamics, and relaxations with a learned potential, and not DFT (120 atoms): 92 s on one shared H100.", "relaxations with a learned potential, and not DFT (120 atoms): 2 s on one shared H100.", "rev-vdW-DF2 relaxation of a slab in our DFT code, 5 runs (120 atoms): 122 to 192 s each on 16 vCPUs (AMD EPYC, Intel Xeon).", "rev-vdW-DF2 single point on a slab in our DFT code, with a search for lower electronic states, 4 runs (120 to 126 atoms): 62 to 3,361 s each on 16 vCPUs (AMD EPYC, Intel Xeon).", "a search for a fragment's poses with the learned potential PET-MAD (102 atoms): 256 s on 16 vCPUs (AMD EPYC).", "a search for a step's saddles with the learned potential PET-MAD, 2 runs (102 to 126 atoms): 2,213 to 5,668 s each on 16 vCPUs (AMD EPYC).", "a search for a fragment's poses among spectators with the learned potential PET-MAD (126 atoms): 767 s on 16 vCPUs (Intel Xeon).", "rev-vdW-DF2 search for a saddle and its ends in our DFT code, with the learned potential PET-MAD choosing the steps (126 atoms): 1,959 s on 16 vCPUs (AMD EPYC).", "r²SCAN+rVV10 single point on a slab in our DFT code, with a search for lower electronic states (120 atoms): 332 s on 16 vCPUs (AMD EPYC).", "optB88-vdW single point on a slab in our DFT code, with a search for lower electronic states (120 atoms): 81 s on 16 vCPUs (AMD EPYC).", "RPBE single point on a slab in our DFT code, with a search for lower electronic states (120 atoms): 95 s on 16 vCPUs (AMD EPYC).", "r²SCAN+rVV10 single point on a slab in our DFT code, with a search for lower electronic states (126 atoms): 1,472 s on 32 vCPUs (AMD EPYC).", "optB88-vdW single point on a slab in our DFT code, with a search for lower electronic states (126 atoms): 653 s on 32 vCPUs (Intel Xeon).", "RPBE single point on a slab in our DFT code, with a search for lower electronic states (126 atoms): 526 s on 32 vCPUs (AMD EPYC).", "rev-vdW-DF2 force constants of an adsorbate by finite differences in our DFT code (126 atoms): 805 s on 16 vCPUs (AMD EPYC)."]}